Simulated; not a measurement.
{"formula": "Ca2BiO2(AsO4)", "space_group": "Cmc2_1", "property": "point defect", "of": {"defect": "La on Ca's site"}, "method": {"name": "HSE06 supercell at one k-point, with the atoms held where r²SCAN left them after a search in PBEsol, and corrected for its size", "program": "VASP 6.6.1, with our DFT code for the band gap and the permittivities, and pydefect 0.10.1 for the correction", "known_error": "Twenty donors' levels were 0.13 eV from measured ones on average, but the eight deeper than 0.1 eV were 0.3 off and the worst 1.2."}, "notes": ["Charges from +1 to −1 were calculated, in a supercell of 80 atoms whose images lie 10.5 Å apart. There, at one mean-value k-point, away from Γ, VASP relaxed eleven defect structures with PBEsol, and then, with r²SCAN, the best at each charge that the defect held. A relaxation stops, often at its first step in the second functional, once it is predicted to gain under 4 meV more in the first or 8 meV in the second, and that gain is counted. One that runs out of steps may have up to 50 meV left. The size correction (after Kumagai and Oba) uses a static permittivity of 9.8 to 14.9 by axis.", "Where La has a partly filled d or f shell, its levels are less sure, since its structures and spins come from semilocal functionals, and a hybrid too can misplace such a shell.", "This La has its usual valence at a charge of +1, so at −1 the last electrons may be trapped on the host's atoms beside it. Only the nearest neighbours are listed, so longer bonds may be left out.", "In such a compound of Bi, HSE06's gap may be too wide as well as too narrow, and the levels' depths err with it.", "The remaining notes are on the crystal's structure and ground state.", "With spin–orbit coupling a gap in r²SCAN is usually too narrow, so it needn't be nearer the real one than the gap without."], "caution": "Some of these results are doubtful; see the notes after them.", "structure": {"cell": {"a": 8.872, "b": 11.927, "c": 5.553}, "sites": [["Ca", "8b", 0.1973, 0.1061, 0], ["Bi", "4a", 0, 0.4099, 0.0096], ["As", "4a", 0, 0.1821, 0.4561], ["O", "4a", 0, 0.0522, 0.3276], ["O", "4a", 0, 0.1823, 0.7599], ["O", "8b", 0.1523, 0.4977, 0.7498], ["O", "8b", 0.1566, 0.2447, 0.344]], "relaxed_in": "r²SCAN", "starting_structure": "a measured one from the Crystallography Open Database"}, "values": {"host_band_gap_eV": 4.53, "stable_charges": null, "transition_levels": [{"charges": "+1/-1", "above_valence_band_eV": null, "below_conduction_band_eV": null}]}, "ground_state": {"method": "r²SCAN", "program": "our DFT code", "energy_above_hull_meV_per_atom": 0, "magnetic_order": "none"}, "notes_on_the_results": {"notes": ["VASP then ran HSE06 on three of the defect's structures and on the perfect cell, with the atoms held. Those are the states that were stable in r²SCAN or might become so, with any other spin that lay lowest in PBEsol but that neither of the two could hold, and the hybrid hasn't tested any other charge. The valence-band top is the perfect cell's highest level, moved by r²SCAN's step from its k-point to the true top, and the gap of 4.5 eV is HSE06's by our DFT code. These values leave out spin–orbit coupling, which narrows the ground state's gap by 0.35 eV.", "As the Fermi level rises through the gap, the defect's charge seems to go from +1 to −1. (+1/−1) isn't settled: at a charge of 0, the study in r²SCAN, with self-interaction taken out, traps its electron, and the hybrid binds it less than that study does, and by under 0.6 eV if at all, on a structure from that study. Whatever that state's energy, the charges +1 and −1 cross 3.50 eV above the valence-band top and 1.03 eV below the conduction-band bottom, so the donor level is at least that deep. The charge of −1 may not be stable at all, since the state at a charge of 0 may lie lower.", "Counting from the valence-band top, the study from r²SCAN's energies, in the same gap, has (+1/0) at 3.29 eV; (0/−1) at 3.37 eV. That study's energy at a charge of 0 isn't plain r²SCAN's, whose self-interaction tends to spread a carrier. The trapped electron's energy is taken from its orbital, as calculated in the same structure without that carrier. Not all of that study's levels are settled.", "At a charge of +1, it has 7 O at 2.33 to 2.61 Å, where Ca had 7 O at 2.29 to 2.75 Å. At a charge of −1, it has 7 O at 2.35 to 2.67 Å, where Ca had 7 O at 2.29 to 2.75 Å, and one O atom has moved 0.8 Å away from the defect's site.", "With self-interaction taken out, the study in r²SCAN traps an electron 1.24 eV from the conduction-band bottom, at a charge of 0. Methods can differ by half an eV or more on such a carrier, even on one structure.", "These further numbers aren't settled. A state at a charge of 0 isn't counted, since a carrier is bound less than in r²SCAN with its self-interaction taken out. If it is counted, then by HSE06's own states, at +1, 0 and −1, the metastable (+1/0) lies 0.33 eV below the conduction-band bottom.", "The remaining notes are on the crystal's structure and ground state.", "Without spin–orbit coupling, a wide gap in r²SCAN of an oxide of Bi is typically within about 10% of the measured edge of absorption."]}, "run_times": {"this_property": ["Our DFT code, r²SCAN single point (20 atoms, 36 k-points): 14 s on 4 vCPUs (AMD EPYC).", "Our DFT code, HSE06 single point with band energies (20 atoms, 36 k-points, bands at 2 k-points): 82 s on 16 vCPUs (AMD EPYC).", "Our DFT code, r²SCAN single point with band energies (20 atoms, 64 k-points, bands at 4 k-points): 23 s on 4 vCPUs (AMD EPYC).", "Our DFT code, r²SCAN DFPT Γ-point phonons, permittivity and Born charges with their ground state (20 atoms, 36 k-points, further k-points of its own for the field's response): 98 s on 4 vCPUs (AMD EPYC 9R45).", "pydefect, finite-size charge corrections, 21 runs: 2 to 4 s each on 4 vCPUs, summing to 57 s.", "Its runs, timed or not, include those on the perfect crystal, and the semilocal search for the defect's structures."]}}